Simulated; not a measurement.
{"formula": "Pt2InGe", "space_group": "Pbcm", "property": "optical response and colour of a metal", "method": {"name": "r²SCAN", "program": "dft", "known_error": "In our tests on 21 metals, its reflectance near 633 nm missed the measured one by 4 percentage points in the median, but by 19 to 28 in copper, TiN and AuAl₂, and in an earlier test by 38 in VN."}, "notes": ["The spectrum is that of independent particles, without local fields or spin–orbit coupling. The free electrons' damping isn't calculated, but taken as 0.1 eV. The transitions between bands are smeared by 0.1 eV, and their lifetimes, which would smooth peaks and dips, are left out.", "The lowest plasmon is taken as the first energy at which ε₁ rises through zero with an ε₂ under 2, or under 5 if that zero is sharp. The strongest peak of energy loss can lie far higher. Over 8 eV ε₁ often grazes zero, so the plasmon can be many eV wide, and another zero could have counted. Its energy hasn't been tested against measurement."], "structure": {"cell": {"a": 7.671, "b": 7.006, "c": 5.485}, "sites": [["Pt", "4c", 0.0986, 0.25, 0], ["Pt", "4c", 0.663, 0.25, 0], ["In", "4d", 0.3831, 0.0914, 0.25], ["Ge", "4d", 0.1238, 0.5575, 0.25]], "relaxed_in": "r²SCAN", "starting_structure": "a calculated one from the Alexandria database"}, "values": {"unscreened_plasma_energy_of_free_electrons_eV": 5.63, "least_unscreened_plasma_energy_over_polarisations_eV": 4.92, "polarisation_of_plasmon_and_onset": "along b", "lowest_plasmon_eV": 13.53, "interband_onset_eV": null, "reflectance_percent": {"450 nm": 52, "550 nm": 52, "633 nm": 56, "650 nm": 56}, "permittivity_at_633_nm": {"ε1": -5.9, "ε2": 11}, "interband_ε2": {"0.5 eV": 68, "0.75 eV": 41, "1 eV": 34, "1.25 eV": 21, "1.5 eV": 14, "2 eV": 10, "3 eV": 10, "5 eV": 8.5}, "plasmonic_quality_−ε1/ε2_at_633_nm": 0.55, "colour_CIELAB": {"L*": 78, "a*": 2, "b*": 1, "C*": 2}, "sunlight_absorbed_by_an_opaque_piece_percent": 35, "daylight_through_a_10_nm_film_percent": 32, "width_of_hyperbolic_range_eV": 0.3, "absorption_of_a_small_sphere_in_water_um2_per_um3": {"400 to 700 nm": 17, "700 to 1350 nm": 6.7}, "mean_interband_ε2_from_800_to_2500_nm": 33}, "ground_state": {"method": "r²SCAN", "program": "dft", "energy_above_hull_meV_per_atom": 1, "magnetic_order": "none"}, "notes_on_the_results": {"notes": ["A reflectance is a flat surface's at normal incidence, and the colour is that of its mirror reflection in daylight. They and ε are means over polarisations. The film is free-standing, and the sunlight is AM1.5G. The sphere is far smaller than the wavelength, and a value for a range is a mean over photon energy.", "The crystal is so anisotropic that the film is calculated from the whole tensor of ε, and not from its mean. The film's value is the daylight that passes through flat grains which are much wider than the wavelength, averaged over all their orientations, for unpolarised light that falls face on. A single crystal 10 nm thick would pass 26 to 37%, depending on its orientation. A film whose grains are far smaller than its thickness would pass 32%, by Bruggeman's effective medium. We haven't tested either model of the grains against a measured film, and grains of a size between them can give a value outside both.", "The free electrons' plasma energy is 5.63 eV (5.2 along a, 6.7 along b and 4.9 along c). The plasmon is given for light polarised along b, where the crystal conducts best. With the transitions between bands, the lowest plasmon lies at 13.53 eV, where that polarisation's ε₁ rises through zero and ε₂, with the free electrons' part, is 1.8.", "For light polarised along b, the ε₂ of the transitions between bands is already over 1 at 0.3 eV, the lowest energy that is looked at, so no onset is given. A clear window, in which it stays under 1 just above the plasmon, is looked for only where the plasmon lies under 5 eV.", "At 633 nm, by axis, ε is −9.0 + 13i along a, −15 + 13i along b and 6.8 + 6.0i along c. Depending on the polarisation, it reflects 64% along a, 75% along b and 28% along c, a contrast of 46 points by the unrounded values.", "The absorption of a small sphere of it in water has no strong, clear peak between 0.5 and 5 eV, but rises to 57 μm² per μm³ by 5 eV. The sphere's plasmon needs ε₁ near −3.5 and a small ε₂.", "From 1.90 eV to 2.20 eV the crystal is hyperbolic: ε₁ is negative for one polarisation and positive for another, and in both larger in size than ε₂. The loss matters least at 2.00 eV, where ε is −8.0 + 13i along a, −15 + 12i along b and 7.4 + 6.4i along c. Its lower end is set by the positive ε₁, and just beyond it ε is 5.4 + 5.5i along c. Its upper end is set by the negative ε₁, and just beyond it ε is −10 + 10i along b."]}, "run_times": {"this_property": ["r²SCAN single point with independent-particle optics (16 atoms, 210 k-points, 105-point k-mesh for the optics, 254 bands, k·p interpolation between the k-points): 5.6 min on 4 vCPUs (Intel Xeon)."]}}